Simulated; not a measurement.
{"formula": "ScAlTeO6", "space_group": "P-31c", "property": "refractive index and optical absorption", "method": {"name": "r²SCAN by independent particles, moved to HSE06's gap, without excitons, local fields, phonons or spin–orbit coupling", "program": "dft", "known_error": "In our tests on 54 crystals with direct gaps over 1.2 eV, it missed the refractive index measured below the gap by 3% on average, while Abbe numbers were about a quarter too high, and absorption near the edge was often only half the measured."}, "notes": ["If p, d or f levels of Te form a band edge, spin–orbit coupling mixes them, which can brighten a weak or forbidden transition, though not one that parity forbids, and can shrink the spread between polarisations.", "Coordinates of k are in the reciprocal axes of the conventional cell.", "The remaining notes are on the crystal's structure and ground state.", "The gap in r²SCAN is typically 20 to 30% too narrow, by our tests."], "values": {"refractive_index_at_long_wavelengths": 1.89, "electronic_permittivity": 3.56, "refractive_index_at_589_nm": 1.91, "refractive_index_at_589_nm_by_polarisation": {"across c": 1.93, "along c": 1.89}, "birefringence_at_long_wavelengths": 0.041, "birefringence_at_589_nm": 0.041, "abbe_number": 47, "onset_of_direct_absorption_at_1_per_μm_eV": 5.49, "onset_above_band_gap_eV": 0.2, "onset_of_direct_absorption_at_10_per_μm_eV": 5.95, "direct_absorption_at_589_nm_per_μm": 0, "efficiency_of_an_ideal_solar_cell_0.5_μm_thick_by_direct_absorption_percent": 0.0}, "structure": {"cell": {"a": 4.957, "c": 9.149}, "sites": [["Sc", "2b", 0, 0, 0], ["Al", "2c", "1/3", "2/3", 0.25], ["Te", "2d", "2/3", "1/3", 0.25], ["O", "12i", 0.0026, 0.355, 0.1361]], "relaxed_in": "r²SCAN", "starting_structure": "a calculated one from the Alexandria database"}, "ground_state": {"method": "r²SCAN", "program": "dft", "energy_above_hull_meV_per_atom": 24, "magnetic_order": "none"}, "notes_on_the_results": {"notes": ["Every transition is moved up by 1.30 eV, which makes the least direct gap 5.40 eV, as in HSE06. The band gap in HSE06 is 5.29 eV, and without phonons nothing is absorbed between the two.", "The transition across r²SCAN's least direct gap, at a point near k = (0.45, 0, 0), is weak: its Kane energy 2|p|²/m is 0.05 eV, as a mean over polarisations (0.03 across c and 0.11 along c). No transition at that point up to 3.0 eV higher has a mean Kane energy of 1 eV.", "Some polarisation reaches 1 per μm at 5.43 eV, and at 5.53 eV all of them do, a spread of 0.09 eV. By axis, it is first reached at 5.53 eV across c and 5.43 eV along c.", "Up to 12 eV, the mean ε₂, smoothed, has peaks of 3.3 at 7.0 eV, 3.1 at 8.3 eV, 4.3 at 10.6 eV and 4.4 at 11.8 eV.", "The onsets share the error of HSE06's gap. In our tests on crystals other than halides to which it gave 4 to 6 eV, HSE06 missed 14 measured band gaps by 0.4 eV on average, nearly always too narrow, and 28 edges of absorption by as much, either way."]}, "run_times": {"this_property": ["HSE06 single point with band energies (18 atoms, 32 k-points, bands at 3 k-points): 28 s on 16 vCPUs (AMD EPYC).", "r²SCAN single point with independent-particle optics, 2 runs (18 atoms, 108 k-points): 11 s (1 k-point for the optics, 39 empty bands) and 6.9 min (57 empty bands) on 4 vCPUs (AMD EPYC).", "Together these used 36 vCPU-minutes."]}}